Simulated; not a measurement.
{"material": "amorphous SiO₂/largely crystalline HfO₂ with an oxide layer of 50% B and 50% Ca", "family": "dipole layers between amorphous silica and largely crystalline hafnia", "design": {"dopant": "Ca", "codopant": "B", "share": 50}, "added_cations_1e14_per_cm2": {"B": 3.63, "Ca": 3.63}, "method": "Learned potentials made this structure. NEP89 quenched the two films, and PET-MAD relaxed them, and then, with every mass set to 25 u, melted the middle of the stack at 5000 K, held it at 3200 K for 4.5 ps, cooled it to 1400 K in 9 ps and then to 100 K, and relaxed it. r²SCAN at 500 eV (PAW, Γ point, dipole correction) then relaxed it for up to 12 steps, towards 0.12 eV/Å. Atoms tagged 0 stayed where the potentials put them, and those tagged 2 moved as one body. The undoped stacks' and crystalline oxides' values were calculated beforehand in the DFT code, with the same PAW files. A threshold shift is the vacuum step of a blank, which is the same stack with a layer of HfO₂, less this stack's.", "check_against_measurements": "This method missed its check: for six elements, differences between mean shifts were 0.32 V off, where 0.25 was allowed and predicting no change gives 0.44. That supports a large change's direction, and not its size. The other quantities are unchecked. No measured shift was compared for B. No measured shift was compared for Ca.", "limits": "There is no silicon channel, gate metal or fixed charge, and the layer was put at the interface by hand. The potentials have no explicit long-range electrostatics. PET-MAD's energies favour large dipoles more than r²SCAN's do, so it probably exaggerates differences between layers. The slab's free faces can set its gap. The melt's height is fixed by an assumed volume for each oxide, which the added thickness mostly repeats.", "note": "This is one small glass. Its step scatters from glass to glass by 0.6 to 1.2 V, depending on the layer, so only the mean of many is a prediction. A state's shares are as the DFT code divides it among the atoms, and another division would give other shares.", "zero_of_the_shifts": "The blank only adds HfO₂ to HfO₂, which should shift nothing, yet its vacuum step lies 0.26 ± 0.05 V from that of the stack with no layer, for an unknown cause. So the zero of these shifts is unsure by about that much, and those from the blank were mostly more negative than the measured ones.", "threshold_shift_of_all_cells_V": {"mean": -0.657, "standard_error": 0.076, "cells": 128, "mean_from_the_stack_with_no_layer": -0.392}, "r2SCAN": {"vacuum_step_hafnia_less_silica_eV": -1.056, "slab_gap_eV": 3.814, "highest_filled_state_shares": {"O": 0.94, "Si": 0.01, "Hf": 0.0, "B": 0.03, "Ca": 0.02}, "lowest_empty_state_shares": {"O": 0.39, "Si": 0.0, "Hf": 0.6, "B": 0.0, "Ca": 0.0}, "threshold_shift_V": -0.372, "largest_force_left_eV_per_angstrom": 0.097, "dopants": {"B": {"effective_coordination_number": 2.69, "oxygen_bond_angstrom": 1.34, "share_of_its_oxygens_on_Si": 0.64, "share_of_its_oxygens_on_Hf": 0.18}, "Ca": {"effective_coordination_number": 4.82, "oxygen_bond_angstrom": 2.342, "share_of_its_oxygens_on_Si": 0.5, "share_of_its_oxygens_on_Hf": 0.44}}, "Si_O_Si_bridges": 41, "oxygens_on_one_Si": 14, "O_O_bonds": 0}, "structure_from_the_learned_potentials": {"cell_angstrom": [10.5, 10.5, 29.0], "elements": "O Si Si Si O O O Si O O O Si Si O Si O Si Si Si O Si O O Si O O O Si Si O O O O O Si O O Si O O Si O O O O Si O O Si O O O O Si O Si O O O Si Si O O Si O O O O O O O O O O O O O O O Hf O O O Hf O O O Hf O O Hf O Hf O O O O Hf O O O Hf O O Hf O O Hf Hf Hf O O O Hf O Hf O O O O O Hf Hf Hf Hf O O O Hf Hf O O Hf O O O Hf Hf Hf O Hf O O O O O B B O O O Ca Ca B O Ca Ca O O O O B", "tags": "001111000001101110010001101001100011101001111100110101001111100011011110122121111112121212212111211222211221211221212212121221111222122211212221111111111111111111", "positions_angstrom": [[3.377, 3.662, 6.122], [4.443, 4.417, 7.106], [7.285, 6.705, 9.179], [5.22, 3.835, 12.636], [3.471, 5.045, 17.092], [5.02, 10.498, 16.222], [4.053, 10.207, 8.57], [3.452, 9.07, 7.568], [10.32, 10.194, 5.935], [0.429, 7.787, 7.219], [9.6, 4.135, 7.433], [4.583, 8.696, 12.492], [5.0, 10.206, 9.946], [0.727, 4.237, 5.478], [9.988, 8.223, 16.221], [6.456, 9.402, 10.07], [9.475, 8.555, 10.079], [1.226, 7.245, 8.567], [0.24, 4.218, 8.552], [1.412, 9.165, 18.959], [5.361, 7.169, 7.05], [0.87, 9.965, 8.39], [9.397, 2.346, 5.445], [7.282, 7.042, 16.038], [0.666, 1.296, 10.274], [4.699, 8.564, 6.664], [9.905, 3.92, 9.866], [9.644, 3.925, 5.846], [10.428, 0.563, 9.065], [1.514, 7.449, 12.805], [9.271, 10.134, 9.7], [4.219, 6.012, 6.983], [7.773, 5.666, 8.078], [6.551, 6.678, 6.058], [1.328, 2.255, 11.433], [4.571, 3.943, 11.175], [2.132, 3.345, 10.484], [0.819, 9.331, 6.89], [4.162, 3.68, 13.883], [2.749, 7.837, 8.405], [1.814, 3.294, 6.325], [8.492, 7.744, 9.121], [6.037, 2.428, 12.668], [6.263, 5.08, 12.709], [6.236, 8.474, 12.524], [2.621, 6.408, 12.198], [6.019, 4.172, 6.713], [0.948, 5.666, 8.663], [6.714, 1.599, 11.449], [7.292, 0.253, 12.185], [9.992, 1.498, 7.812], [8.451, 4.67, 11.976], [1.41, 1.772, 5.914], [3.388, 4.296, 10.137], [2.364, 9.515, 6.439], [7.235, 5.285, 6.568], [4.27, 9.557, 13.793], [2.833, 5.807, 10.658], [0.45, 7.893, 9.911], [9.194, 3.446, 11.214], [7.226, 9.259, 11.51], [4.112, 3.984, 8.63], [5.928, 7.349, 8.578], [10.37, 1.303, 6.231], [8.681, 8.543, 11.523], [2.215, 1.631, 12.563], [1.483, 3.366, 7.923], [10.039, 7.11, 17.474], [5.552, 1.21, 10.349], [7.019, 6.079, 10.656], [4.006, 7.191, 12.5], [8.346, 4.826, 5.452], [6.784, 4.485, 17.988], [3.461, 5.314, 21.738], [10.46, 0.063, 21.735], [8.805, 1.351, 19.898], [6.959, 7.841, 21.548], [4.779, 3.931, 19.312], [10.406, 1.536, 17.827], [3.344, 8.436, 19.461], [5.395, 6.602, 19.917], [1.613, 1.386, 19.935], [2.181, 10.239, 15.913], [10.46, 3.84, 23.124], [3.438, 10.404, 18.566], [8.709, 2.546, 23.495], [8.758, 3.872, 19.379], [1.71, 1.177, 22.017], [2.714, 2.159, 17.432], [5.209, 7.799, 23.503], [3.461, 3.838, 23.12], [7.997, 2.389, 10.84], [5.212, 1.176, 22.018], [10.198, 9.622, 17.029], [1.732, 6.858, 19.937], [8.224, 0.552, 15.888], [3.459, 2.587, 21.534], [8.705, 0.252, 18.139], [5.18, 1.514, 19.836], [1.714, 4.986, 23.554], [3.46, 0.06, 21.732], [8.71, 6.432, 22.035], [1.709, 2.546, 23.488], [6.985, 6.921, 17.707], [1.878, 3.97, 17.032], [8.71, 10.243, 23.551], [10.461, 5.316, 21.742], [7.041, 8.119, 19.423], [10.459, 9.096, 23.13], [1.59, 0.256, 17.632], [3.936, 7.506, 17.868], [5.21, 2.545, 23.49], [10.453, 2.591, 21.536], [8.694, 5.35, 17.938], [5.211, 4.985, 23.553], [0.012, 7.818, 19.429], [10.451, 7.843, 21.549], [8.707, 7.8, 23.51], [8.74, 2.581, 14.52], [6.959, 2.589, 21.535], [8.727, 6.566, 19.762], [8.71, 1.179, 22.02], [6.766, 2.999, 19.392], [5.212, 6.428, 22.031], [6.962, 3.838, 23.123], [5.331, 9.19, 19.657], [7.085, 9.507, 17.863], [7.0, 1.59, 18.025], [5.441, 0.157, 18.118], [3.46, 9.094, 23.127], [6.962, 5.314, 21.74], [1.711, 10.241, 23.548], [10.445, 2.744, 19.447], [5.209, 10.241, 23.549], [1.707, 7.8, 23.502], [8.712, 4.987, 23.555], [5.04, 5.649, 18.193], [3.31, 2.454, 19.419], [6.96, 9.094, 23.129], [1.694, 3.828, 19.135], [1.71, 6.429, 22.032], [6.961, 0.061, 21.735], [3.458, 7.839, 21.546], [8.903, 9.17, 19.497], [0.575, 7.977, 15.016], [10.444, 2.947, 12.12], [0.477, 7.249, 13.765], [7.247, 5.311, 11.769], [8.084, 5.634, 15.903], [10.013, 6.402, 13.573], [2.015, 3.679, 14.982], [3.239, 1.052, 14.447], [9.701, 4.564, 14.566], [8.515, 1.594, 15.232], [2.416, 5.101, 13.146], [3.711, 8.524, 15.793], [6.555, 9.688, 14.815], [8.424, 8.199, 15.674], [10.35, 4.389, 17.139], [4.14, 9.508, 11.136], [5.923, 7.532, 15.394], [2.848, 4.154, 14.016]]}, "structure_after_r2SCAN": {"cell_angstrom": [10.5, 10.5, 29.0], "elements": "O Si Si Si O O O Si O O O Si Si O Si O Si Si Si O Si O O Si O O O Si Si O O O O O Si O O Si O O Si O O O O Si O O Si O O O O Si O Si O O O Si Si O O Si O O O O O O O O O O O O O O O Hf O O O Hf O O O Hf O O Hf O Hf O O O O Hf O O O Hf O O Hf O O Hf Hf Hf O O O Hf O Hf O O O O O Hf Hf Hf Hf O O O Hf Hf O O Hf O O O Hf Hf Hf O Hf O O O O O B B O O O Ca Ca B O Ca Ca O O O O B", "tags": "001111000001101110010001101001100011101001111100110101001111100011011110122121111112121212212111211222211221211221212212121221111222122211212221111111111111111111", "positions_angstrom": [[3.377, 3.662, 6.122], [4.443, 4.417, 7.106], [7.282, 6.699, 9.179], [5.214, 3.803, 12.615], [3.548, 5.144, 16.666], [5.12, 10.585, 15.904], [4.053, 10.207, 8.57], [3.452, 9.07, 7.568], [10.32, 10.194, 5.935], [0.429, 7.787, 7.219], [9.6, 4.135, 7.433], [4.675, 8.61, 12.363], [5.046, 10.184, 9.894], [0.727, 4.237, 5.478], [10.079, 8.191, 15.886], [6.542, 9.454, 9.986], [9.502, 8.55, 10.062], [1.226, 7.245, 8.567], [0.24, 4.218, 8.552], [1.546, 9.17, 18.599], [5.361, 7.169, 7.05], [0.87, 9.965, 8.39], [9.397, 2.346, 5.445], [7.41, 6.963, 15.676], [0.672, 1.298, 10.269], [4.699, 8.564, 6.664], [9.895, 3.874, 9.844], [9.644, 3.925, 5.846], [10.428, 0.563, 9.065], [1.584, 7.461, 12.527], [9.272, 10.126, 9.676], [4.219, 6.012, 6.983], [7.773, 5.666, 8.078], [6.551, 6.678, 6.058], [1.348, 2.272, 11.41], [4.576, 3.893, 11.15], [2.109, 3.391, 10.459], [0.819, 9.331, 6.89], [4.126, 3.675, 13.835], [2.749, 7.837, 8.405], [1.814, 3.294, 6.325], [8.499, 7.727, 9.134], [5.994, 2.375, 12.67], [6.267, 5.031, 12.682], [6.311, 8.376, 12.363], [2.701, 6.4, 12.03], [6.019, 4.172, 6.713], [0.948, 5.666, 8.663], [6.702, 1.571, 11.456], [7.287, 0.219, 12.18], [9.992, 1.498, 7.812], [8.454, 4.668, 11.917], [1.41, 1.772, 5.914], [3.41, 4.28, 10.107], [2.364, 9.515, 6.439], [7.235, 5.285, 6.568], [4.399, 9.544, 13.608], [2.946, 5.835, 10.502], [0.467, 7.894, 9.9], [9.187, 3.422, 11.198], [7.285, 9.257, 11.432], [4.112, 3.984, 8.63], [5.928, 7.349, 8.578], [10.37, 1.303, 6.231], [8.748, 8.564, 11.515], [2.281, 1.68, 12.513], [1.483, 3.366, 7.923], [10.161, 7.072, 17.112], [5.536, 1.185, 10.362], [6.992, 6.065, 10.641], [4.081, 7.118, 12.482], [8.346, 4.826, 5.452], [6.884, 4.465, 17.604], [3.591, 5.284, 21.34], [10.59, 0.033, 21.337], [8.959, 1.317, 19.507], [7.089, 7.811, 21.15], [4.849, 3.861, 18.832], [10.499, 1.53, 17.427], [3.459, 8.46, 19.113], [5.533, 6.549, 19.517], [1.683, 1.345, 19.53], [2.335, 10.13, 15.644], [10.591, 3.81, 22.726], [3.558, 10.538, 18.284], [8.839, 2.516, 23.097], [8.82, 3.847, 19.058], [1.84, 1.147, 21.62], [2.81, 2.17, 17.006], [5.339, 7.769, 23.106], [3.591, 3.809, 22.723], [7.987, 2.36, 10.854], [5.342, 1.146, 21.62], [10.302, 9.592, 16.675], [1.862, 6.855, 19.536], [8.359, 0.534, 15.501], [3.589, 2.558, 21.136], [8.825, 0.237, 17.761], [5.348, 1.494, 19.474], [1.844, 4.956, 23.157], [3.59, 0.031, 21.334], [8.84, 6.402, 21.637], [1.839, 2.516, 23.091], [7.132, 6.892, 17.346], [1.996, 4.016, 16.783], [8.84, 10.213, 23.154], [10.591, 5.286, 21.344], [7.16, 8.1, 19.039], [10.589, 9.066, 22.732], [1.683, 0.255, 17.295], [4.064, 7.55, 17.53], [5.34, 2.515, 23.092], [10.583, 2.562, 21.139], [8.782, 5.324, 17.622], [5.341, 4.955, 23.156], [0.14, 7.815, 19.047], [10.581, 7.813, 21.151], [8.838, 7.77, 23.112], [8.493, 2.722, 14.288], [7.089, 2.559, 21.137], [8.862, 6.551, 19.394], [8.84, 1.149, 21.622], [6.859, 2.99, 19.009], [5.342, 6.398, 21.634], [7.092, 3.808, 22.725], [5.453, 9.176, 19.29], [7.197, 9.48, 17.457], [7.136, 1.58, 17.647], [5.582, 0.154, 17.774], [3.59, 9.064, 22.729], [7.092, 5.284, 21.342], [1.841, 10.212, 23.151], [10.54, 2.749, 19.048], [5.339, 10.211, 23.152], [1.838, 7.77, 23.104], [8.842, 4.957, 23.158], [5.149, 5.624, 17.798], [3.434, 2.31, 19.025], [7.09, 9.064, 22.732], [1.862, 3.766, 18.825], [1.84, 6.399, 21.634], [7.091, 0.031, 21.337], [3.588, 7.809, 21.149], [9.012, 9.144, 19.107], [0.685, 7.958, 14.71], [10.451, 2.947, 12.109], [0.579, 7.204, 13.493], [7.24, 5.286, 11.74], [8.237, 5.578, 15.564], [10.174, 6.29, 13.336], [1.878, 3.732, 14.737], [3.455, 1.04, 14.35], [9.917, 4.433, 14.326], [8.445, 1.654, 14.916], [2.456, 5.08, 12.924], [3.724, 8.349, 15.434], [6.656, 9.639, 14.625], [8.528, 8.15, 15.315], [10.455, 4.327, 16.951], [4.197, 9.358, 10.998], [6.018, 7.427, 15.081], [2.806, 4.146, 13.839]]}, "run_times": ["melt and quench of 2 cells with the learned potential PET-MAD, 64 runs (162 atoms): 2,116 to 6,489 s each on 4 vCPUs (AMD EPYC, Intel Xeon).", "r²SCAN relaxation, 128 runs (162 atoms): 113 to 1,052 s each on 16 vCPUs (AMD EPYC, Intel Xeon).", "HSE06 single point, 4 runs (162 atoms): 430 to 796 s each on 16 vCPUs (AMD EPYC, Intel Xeon)."]}